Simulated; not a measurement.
{"material": "amorphous SiO₂/largely crystalline HfO₂ with an oxide layer of 50% Ba and 50% W", "family": "dipole layers between amorphous silica and largely crystalline hafnia", "design": {"dopant": "Ba", "codopant": "W", "share": 50}, "added_cations_1e14_per_cm2": {"Ba": 3.63, "W": 3.63}, "method": "Learned potentials made this structure. NEP89 quenched the two films, and PET-MAD relaxed them, and then, with every mass set to 25 u, melted the middle of the stack at 5000 K, held it at 3200 K for 4.5 ps, cooled it to 1400 K in 9 ps and then to 100 K, and relaxed it. r²SCAN at 500 eV (PAW, Γ point, dipole correction) then relaxed it for up to 12 steps, towards 0.12 eV/Å. Atoms tagged 0 stayed where the potentials put them, and those tagged 2 moved as one body. The undoped stacks' and crystalline oxides' values were calculated beforehand in the DFT code, with the same PAW files. A threshold shift is the vacuum step of a blank, which is the same stack with a layer of HfO₂, less this stack's.", "check_against_measurements": "This method missed its check: for six elements, differences between mean shifts were 0.32 V off, where 0.25 was allowed and predicting no change gives 0.44. That supports a large change's direction, and not its size. The other quantities are unchecked. No measured shift was compared for Ba. No measured shift was compared for W.", "limits": "There is no silicon channel, gate metal or fixed charge, and the layer was put at the interface by hand. The potentials have no explicit long-range electrostatics. PET-MAD's energies favour large dipoles more than r²SCAN's do, so it probably exaggerates differences between layers. The slab's free faces can set its gap. The melt's height is fixed by an assumed volume for each oxide, which the added thickness mostly repeats.", "note": "This is one small glass. Its step scatters from glass to glass by 0.6 to 1.2 V, depending on the layer, so only the mean of many is a prediction. A state's shares are as the DFT code divides it among the atoms, and another division would give other shares.", "zero_of_the_shifts": "The blank only adds HfO₂ to HfO₂, which should shift nothing, yet its vacuum step lies 0.26 ± 0.05 V from that of the stack with no layer, for an unknown cause. So the zero of these shifts is unsure by about that much, and those from the blank were mostly more negative than the measured ones.", "threshold_shift_of_all_cells_V": {"mean": -0.804, "standard_error": 0.086, "cells": 128, "mean_from_the_stack_with_no_layer": -0.54}, "r2SCAN": {"vacuum_step_hafnia_less_silica_eV": -0.552, "slab_gap_eV": 3.445, "highest_filled_state_shares": {"Si": 0.05, "O": 0.94, "Hf": 0.0, "W": 0.0, "Ba": 0.0}, "lowest_empty_state_shares": {"Si": 0.0, "O": 0.42, "Hf": 0.03, "W": 0.54, "Ba": 0.01}, "threshold_shift_V": -1.365, "largest_force_left_eV_per_angstrom": 0.055, "dopants": {"Ba": {"effective_coordination_number": 5.85, "oxygen_bond_angstrom": 2.731, "share_of_its_oxygens_on_Si": 0.62, "share_of_its_oxygens_on_Hf": 0.14}, "W": {"effective_coordination_number": 3.92, "oxygen_bond_angstrom": 1.8, "share_of_its_oxygens_on_Si": 0.12, "share_of_its_oxygens_on_Hf": 0.44}}, "Si_O_Si_bridges": 45, "oxygens_on_one_Si": 7, "O_O_bonds": 0}, "structure_from_the_learned_potentials": {"cell_angstrom": [10.5, 10.5, 30.0], "elements": "Si Si O O Si O Si O O O O O Si O O O Si O O O O Si O O Si O O O O O Si O O O O O O Si O O Si O O O Si O O O O O O Si O Si O O O Si O Si Si O Si Si Si Si Si O Si O Si O O O O Hf O Hf O O Hf O O Hf Hf Hf O Hf Hf O Hf O O O O O O O O Hf Hf O O O Hf Hf O Hf O O O O O Hf O O Hf Hf O O O Hf O O O O O Hf O O O Hf Hf O O O O Hf Hf Hf O O O O O O O O W O W O O Ba O W O O W O O O O O Ba Ba O Ba", "tags": "111011001010100101001111001110011000111011100111001000000111101000000110222122221111121121111222212122212212221121122211112111211122212211212121111111111111111111111111", "positions_angstrom": [[1.017, 6.831, 13.199], [6.508, 0.979, 12.979], [9.355, 7.664, 9.973], [8.092, 8.083, 7.66], [9.138, 2.573, 9.174], [4.25, 2.095, 19.267], [3.524, 4.917, 7.686], [3.116, 3.634, 6.741], [1.655, 0.159, 9.854], [4.098, 6.416, 5.194], [4.632, 3.362, 11.35], [0.769, 2.7, 5.765], [0.759, 6.5, 16.086], [2.774, 8.664, 6.164], [2.64, 6.227, 7.327], [8.052, 1.393, 9.103], [5.498, 5.743, 5.826], [2.048, 2.566, 11.086], [1.29, 6.825, 5.238], [4.812, 10.078, 5.758], [3.308, 8.493, 10.318], [4.525, 4.716, 10.486], [7.926, 1.654, 13.28], [4.027, 0.496, 10.721], [6.309, 0.128, 5.952], [5.06, 5.32, 7.333], [4.993, 8.141, 12.333], [3.94, 5.98, 11.32], [3.517, 4.55, 9.236], [6.863, 2.955, 7.395], [2.055, 2.389, 6.721], [5.442, 2.112, 9.43], [2.308, 7.582, 12.538], [10.346, 6.828, 7.579], [1.585, 2.335, 8.279], [8.13, 5.674, 8.673], [6.864, 7.451, 14.247], [8.862, 7.278, 11.501], [6.564, 0.884, 11.297], [6.619, 6.899, 5.77], [1.452, 1.824, 9.85], [10.301, 1.915, 10.053], [8.254, 5.774, 11.416], [3.594, 10.123, 8.193], [2.75, 7.057, 5.933], [8.41, 3.632, 10.168], [6.057, 5.087, 10.083], [7.655, 8.311, 11.849], [6.418, 1.572, 5.193], [9.166, 7.465, 5.338], [0.969, 5.252, 13.127], [3.431, 10.082, 6.587], [10.021, 4.987, 5.828], [7.791, 7.989, 6.053], [2.642, 0.963, 6.223], [6.151, 4.342, 5.219], [6.517, 0.387, 7.537], [3.653, 7.561, 11.63], [0.995, 7.393, 14.763], [3.173, 10.032, 9.772], [5.077, 1.704, 11.067], [9.66, 3.036, 7.748], [7.637, 5.035, 10.071], [9.029, 7.041, 8.5], [10.364, 6.546, 5.968], [6.956, 3.012, 5.762], [6.589, 1.735, 8.423], [8.534, 3.008, 5.366], [9.867, 3.431, 6.173], [6.528, 9.941, 13.577], [6.439, 8.366, 13.058], [7.341, 9.453, 5.5], [5.849, 7.383, 24.801], [8.242, 9.132, 22.794], [3.042, 0.382, 24.748], [5.291, 3.95, 19.427], [5.52, 2.133, 22.99], [9.658, 0.379, 23.279], [5.849, 0.383, 24.801], [2.992, 9.134, 22.792], [0.196, 7.535, 19.411], [0.26, 2.41, 14.955], [1.048, 5.639, 19.372], [2.79, 2.111, 20.676], [0.189, 3.784, 19.582], [6.993, 9.132, 24.378], [4.948, 7.138, 17.209], [7.988, 2.166, 20.659], [4.407, 7.383, 23.274], [6.428, 5.671, 19.225], [2.712, 9.173, 20.692], [2.157, 5.875, 16.66], [6.831, 0.477, 20.6], [5.52, 5.632, 22.989], [2.991, 2.134, 22.792], [0.6, 0.379, 24.804], [2.991, 5.636, 22.792], [1.431, 2.174, 19.072], [8.29, 3.884, 24.753], [7.856, 5.631, 20.716], [1.745, 5.63, 24.379], [5.849, 3.884, 24.803], [0.27, 9.131, 22.991], [4.253, 5.478, 15.026], [6.994, 5.632, 24.379], [1.744, 2.13, 24.379], [9.316, 9.191, 19.124], [6.994, 2.132, 24.38], [0.599, 3.881, 24.807], [3.04, 3.882, 24.747], [1.598, 7.457, 20.958], [7.746, 6.501, 16.878], [8.241, 2.134, 22.795], [5.32, 7.39, 19.456], [10.062, 5.424, 15.601], [3.041, 7.383, 24.75], [9.657, 7.38, 23.279], [4.408, 3.884, 23.275], [4.056, 9.139, 19.172], [6.803, 3.832, 20.906], [4.12, 0.343, 21.134], [2.616, 5.654, 20.721], [0.269, 5.63, 22.992], [5.675, 0.58, 17.3], [3.848, 5.679, 19.107], [9.348, 7.295, 20.979], [0.269, 2.131, 22.994], [5.267, 0.261, 19.308], [4.113, 3.943, 21.117], [9.349, 3.936, 21.155], [0.601, 7.38, 24.804], [1.746, 9.129, 24.378], [9.657, 3.88, 23.28], [1.582, 0.418, 20.886], [8.29, 7.383, 24.754], [8.29, 0.381, 24.752], [9.346, 0.345, 21.135], [7.961, 9.151, 20.606], [4.409, 0.384, 23.276], [0.151, 0.386, 19.393], [5.519, 9.133, 22.988], [8.137, 1.05, 16.357], [8.241, 5.634, 22.794], [4.121, 7.37, 21.121], [6.563, 9.011, 19.018], [0.376, 0.65, 17.258], [5.005, 1.598, 12.872], [5.984, 2.509, 15.337], [4.049, 5.664, 16.727], [1.629, 3.816, 21.012], [0.852, 2.269, 16.621], [1.341, 9.154, 19.114], [4.892, 4.189, 17.323], [7.265, 8.97, 16.3], [7.969, 3.815, 16.604], [6.756, 2.005, 16.806], [10.123, 7.481, 12.479], [9.393, 2.101, 19.275], [8.886, 5.242, 17.102], [0.102, 3.779, 17.447], [6.822, 7.417, 20.95], [9.036, 5.246, 18.964], [2.555, 2.458, 16.341], [10.423, 7.075, 17.353], [9.049, 0.093, 11.383], [2.892, 3.31, 13.464], [6.763, 2.577, 18.693], [9.078, 3.892, 13.608]]}, "structure_after_r2SCAN": {"cell_angstrom": [10.5, 10.5, 30.0], "elements": "Si Si O O Si O Si O O O O O Si O O O Si O O O O Si O O Si O O O O O Si O O O O O O Si O O Si O O O Si O O O O O O Si O Si O O O Si O Si Si O Si Si Si Si Si O Si O Si O O O O Hf O Hf O O Hf O O Hf Hf Hf O Hf Hf O Hf O O O O O O O O Hf Hf O O O Hf Hf O Hf O O O O O Hf O O Hf Hf O O O Hf O O O O O Hf O O O Hf Hf O O O O Hf Hf Hf O O O O O O O O W O W O O Ba O W O O W O O O O O Ba Ba O Ba", "tags": "111011001010100101001111001110011000111011100111001000000111101000000110222122221111121121111222212122212212221121122211112111211122212211212121111111111111111111111111", "positions_angstrom": [[0.969, 6.798, 13.156], [6.435, 0.965, 12.967], [9.351, 7.668, 9.962], [8.092, 8.083, 7.66], [9.133, 2.575, 9.174], [3.942, 1.991, 19.154], [3.524, 4.917, 7.686], [3.116, 3.634, 6.741], [1.623, 0.139, 9.818], [4.098, 6.416, 5.194], [4.624, 3.341, 11.34], [0.769, 2.7, 5.765], [0.543, 6.382, 15.987], [2.774, 8.664, 6.164], [2.64, 6.227, 7.327], [8.046, 1.395, 9.113], [5.498, 5.743, 5.826], [2.067, 2.509, 11.082], [1.29, 6.825, 5.238], [4.812, 10.078, 5.758], [3.236, 8.458, 10.277], [4.501, 4.701, 10.489], [7.844, 1.65, 13.287], [4.009, 0.451, 10.691], [6.309, 0.128, 5.952], [5.06, 5.32, 7.333], [4.94, 8.17, 12.251], [3.912, 5.97, 11.306], [3.504, 4.54, 9.23], [6.863, 2.955, 7.395], [2.055, 2.389, 6.721], [5.412, 2.092, 9.404], [2.265, 7.573, 12.526], [10.346, 6.828, 7.579], [1.585, 2.335, 8.279], [8.13, 5.674, 8.673], [6.788, 7.401, 14.136], [8.825, 7.291, 11.476], [6.532, 0.893, 11.284], [6.619, 6.899, 5.77], [1.445, 1.803, 9.839], [10.296, 1.927, 10.062], [8.207, 5.792, 11.391], [3.594, 10.123, 8.193], [2.75, 7.057, 5.933], [8.393, 3.633, 10.166], [6.032, 5.07, 10.071], [7.621, 8.339, 11.791], [6.418, 1.572, 5.193], [9.166, 7.465, 5.338], [0.931, 5.223, 13.048], [3.431, 10.082, 6.587], [10.021, 4.987, 5.828], [7.791, 7.989, 6.053], [2.642, 0.963, 6.223], [6.151, 4.342, 5.219], [6.517, 0.387, 7.537], [3.597, 7.547, 11.597], [0.877, 7.329, 14.724], [3.138, 10.003, 9.753], [5.033, 1.68, 11.04], [9.66, 3.036, 7.748], [7.61, 5.034, 10.055], [9.029, 7.041, 8.5], [10.364, 6.546, 5.968], [6.956, 3.012, 5.762], [6.589, 1.735, 8.423], [8.534, 3.008, 5.366], [9.867, 3.431, 6.173], [6.467, 9.919, 13.543], [6.386, 8.361, 12.98], [7.341, 9.453, 5.5], [5.467, 7.269, 24.67], [7.86, 9.018, 22.663], [2.66, 0.268, 24.618], [4.978, 3.839, 19.318], [5.138, 2.019, 22.859], [9.276, 0.265, 23.148], [5.467, 0.27, 24.67], [2.61, 9.02, 22.661], [-0.138, 7.407, 19.307], [0.098, 2.324, 14.864], [0.742, 5.521, 19.251], [2.452, 2.003, 20.539], [-0.139, 3.678, 19.465], [6.611, 9.018, 24.248], [4.69, 7.036, 17.106], [7.654, 2.059, 20.523], [4.025, 7.269, 23.144], [6.114, 5.566, 19.103], [2.36, 9.057, 20.558], [1.914, 5.703, 16.553], [6.486, 0.373, 20.465], [5.138, 5.518, 22.858], [2.609, 2.02, 22.661], [0.218, 0.266, 24.674], [2.609, 5.522, 22.661], [1.118, 2.086, 18.922], [7.908, 3.77, 24.622], [7.518, 5.52, 20.589], [1.363, 5.516, 24.248], [5.467, 3.77, 24.672], [-0.112, 9.018, 22.86], [4.037, 5.394, 14.929], [6.612, 5.518, 24.249], [1.363, 2.017, 24.248], [8.974, 9.07, 18.98], [6.612, 2.018, 24.249], [0.217, 3.767, 24.676], [2.658, 3.769, 24.617], [1.241, 7.342, 20.839], [7.511, 6.397, 16.725], [7.859, 2.02, 22.664], [4.994, 7.278, 19.344], [9.838, 5.346, 15.456], [2.659, 7.269, 24.62], [9.275, 7.266, 23.149], [4.026, 3.77, 23.144], [3.716, 9.021, 19.044], [6.453, 3.724, 20.8], [3.76, 0.228, 20.997], [2.29, 5.537, 20.586], [-0.113, 5.517, 22.862], [5.387, 0.513, 17.2], [3.541, 5.553, 18.959], [8.989, 7.185, 20.852], [-0.113, 2.017, 22.864], [4.926, 0.141, 19.189], [3.758, 3.844, 20.98], [8.994, 3.826, 21.013], [0.219, 7.267, 24.673], [1.364, 9.016, 24.248], [9.275, 3.766, 23.149], [1.229, 0.314, 20.733], [7.908, 7.269, 24.623], [7.908, 0.267, 24.621], [8.99, 0.225, 20.99], [7.621, 9.043, 20.478], [4.027, 0.27, 23.146], [-0.184, 0.261, 19.244], [5.138, 9.02, 22.858], [7.861, 0.953, 16.302], [7.859, 5.521, 22.664], [3.758, 7.244, 20.983], [6.226, 8.904, 18.898], [0.131, 0.543, 17.125], [4.917, 1.534, 12.826], [5.728, 2.388, 15.21], [3.81, 5.548, 16.635], [1.28, 3.697, 20.898], [0.64, 2.178, 16.549], [1.001, 9.024, 18.985], [4.664, 4.066, 17.2], [6.973, 8.887, 16.268], [7.708, 3.716, 16.478], [6.483, 1.929, 16.706], [10.081, 7.475, 12.455], [9.08, 1.987, 19.144], [8.643, 5.136, 16.962], [-0.173, 3.691, 17.321], [6.47, 7.312, 20.831], [8.733, 5.16, 18.828], [2.351, 2.367, 16.292], [10.179, 6.942, 17.238], [9.038, 0.122, 11.47], [2.879, 3.204, 13.517], [6.482, 2.501, 18.586], [9.058, 3.879, 13.421]]}, "run_times": ["melt and quench of 2 cells with the learned potential PET-MAD, 64 runs (168 atoms): 2,217 to 6,016 s each on 4 vCPUs (AMD EPYC, Intel Xeon).", "r²SCAN relaxation, 128 runs (168 atoms): 144 to 1,282 s each on 16 vCPUs (AMD EPYC, Intel Xeon).", "HSE06 single point, 4 runs (168 atoms): 447 to 1,241 s each on 16 vCPUs (AMD EPYC, Intel Xeon)."]}